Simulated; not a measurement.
{"formula": "NiCoMnS3", "space_group": "P2_1/m", "property": "magnetic moments under pressure", "method": {"name": "r²SCAN+rVV10, from cells of slightly less and more volume with the shape and atoms relaxed, at 0 K", "program": "dft", "known_error": "In our tests of r²SCAN on three strongly magnetic metals, the net moment's fall with pressure was within 12% of the measured one in two of them, but three times too small in YFe₂, and in 29 crystals whose d ln m/d ln V was 1 or more, another meta-GGA found no magnetic order in half, and typically differed by a factor of two in the rest."}, "notes": ["Its molecules, chains or layers are only weakly bound to one another, so the modulus, and any slope per GPa, is rough.", "The remaining notes are on the crystal's structure and ground state.", "Without a U, r²SCAN+rVV10 can turn an insulating sulfide or selenide with moments into a metal, as r²SCAN did GaV₄S₈ in our tests, though most such metals had no gap in HSE06 either.", "r²SCAN+rVV10 can give a metal moments that are too large, or that the real one lacks, and can choose the wrong order."], "caution": "The crystal's structure or ground state is in some doubt; see the notes after the results.", "structure": {"cell": {"a": 6.453, "b": 3.438, "c": 9.217, "beta": 99.8}, "sites": [["Ni", "2e", 0.0621, 0.25, 0.4173], ["Co", "2e", 0.6032, 0.25, 0.0832], ["Mn", "2e", 0.2349, 0.25, 0.7005], ["S", "2e", 0.5688, 0.25, 0.8382], ["S", "2e", 0.7314, 0.25, 0.4943], ["S", "2e", 0.937, 0.25, 0.1778]], "relaxed_in": "r²SCAN+rVV10", "starting_structure": "a calculated one from the Open Quantum Materials Database"}, "values": {"log_moment_slope_with_log_volume": 0.62, "hydrostatic_bulk_modulus_GPa": 28.9}, "ground_state": {"method": "r²SCAN+rVV10", "program": "dft", "energy_above_hull_meV_per_atom": 172, "magnetic_order": "antiferromagnetic", "kind_of_order_is_decided_in_this_method": false}, "notes_on_the_results": {"notes": ["With 2% less and more volume (steps of 0.02 in ln V), and the shape and atoms relaxed, in the same magnetic order, the pressure changes by +0.62 and −0.53 GPa, which is a bulk modulus of 28.9 GPa. Each 1% of volume changes a by 0.53%, b by 0.15% and c by 0.41%, and the angles too.", "The integral of the spin density's size, which is 1.21 μB per atom, changes by −1.31% when squeezed and by +1.15% when stretched, so d ln m/d ln V is 0.62.", "The remaining notes are on the crystal's structure and ground state.", "The magnetic order is undecided, since the lowest states are too close to rank with confidence."]}, "run_times": {"this_property": ["r²SCAN+rVV10 relaxation in a fixed cell, 7 runs (24 atoms, 216 k-points, spin-polarised): from 61 s (2 steps) to 2.4 min (5 steps) on 16 vCPUs, summing to 11 min."]}}